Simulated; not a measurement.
{"formula": "Sr2Sb3", "space_group": "P2_1/c", "property": "electric field gradients and quadrupole couplings", "method": {"name": "r²SCAN+rVV10", "program": "dft", "known_error": "In our tests on 74 crystals, 83 quadrupole couplings of various elements lay typically 10% from the measured ones, and within 25% four times in five, though small ones can be far off."}, "notes": ["The gradients are for atoms at rest. Vzz is the tensor's principal value of largest size. A coupling is the size of eQVzz/h, for the isotope's tabulated quadrupole moment Q (Stone, IAEA, INDC(NDS)-0833, 2021). A site's number counts its element's sites in the structure's order.", "Spin–orbit coupling is left out, which can move the gradients at and beside Sb. In our tests it moved some heavy elements' by next to nothing, and Bi's in Bi₂Se₃ by over half."], "caution": "Some of these results are doubtful; see the notes after them.", "values": {"sites": {"Sr1": {"Vzz_1e21_V_per_m2": 1.1, "asymmetry": 0.84, "isotope": "87Sr", "quadrupole_coupling_size_MHz": 8.14, "highest_NQR_line_MHz": 1.28}, "Sr2": {"Vzz_1e21_V_per_m2": 1.92, "asymmetry": 0.56, "isotope": "87Sr", "quadrupole_coupling_size_MHz": 14.2, "highest_NQR_line_MHz": 2.3}, "Sr3": {"Vzz_1e21_V_per_m2": -2.34, "asymmetry": 0.6, "isotope": "87Sr", "quadrupole_coupling_size_MHz": 17.2, "highest_NQR_line_MHz": 2.78}, "Sr4": {"Vzz_1e21_V_per_m2": 1.18, "asymmetry": 0.43, "isotope": "87Sr", "quadrupole_coupling_size_MHz": 8.7, "highest_NQR_line_MHz": 1.43}, "Sb1": {"Vzz_1e21_V_per_m2": -44.8, "asymmetry": 0.15, "Vzz_axis": "at 89° to its shortest bond (to Sb)", "isotope": "121Sb", "quadrupole_coupling_size_MHz": 588, "highest_NQR_line_MHz": 176}, "Sb2": {"Vzz_1e21_V_per_m2": -41.7, "asymmetry": 0.58, "Vzz_axis": "at 88° to its shortest bond (to Sb)", "isotope": "121Sb", "quadrupole_coupling_size_MHz": 547, "highest_NQR_line_MHz": 155}, "Sb3": {"Vzz_1e21_V_per_m2": 41.4, "asymmetry": 0.27, "Vzz_axis": "towards a neighbouring Sb", "isotope": "121Sb", "quadrupole_coupling_size_MHz": 543, "highest_NQR_line_MHz": 161}, "Sb4": {"Vzz_1e21_V_per_m2": 40.0, "asymmetry": 0.37, "Vzz_axis": "towards a neighbouring Sb", "isotope": "121Sb", "quadrupole_coupling_size_MHz": 525, "highest_NQR_line_MHz": 154}, "Sb5": {"Vzz_1e21_V_per_m2": -43.3, "asymmetry": 0.55, "Vzz_axis": "at 87° to its shortest bond (to Sb)", "isotope": "121Sb", "quadrupole_coupling_size_MHz": 569, "highest_NQR_line_MHz": 162}, "Sb6": {"Vzz_1e21_V_per_m2": -41.7, "asymmetry": 0.26, "Vzz_axis": "at 89° to its shortest bond (to Sb)", "isotope": "121Sb", "quadrupole_coupling_size_MHz": 547, "highest_NQR_line_MHz": 162}}}, "structure": {"cell": {"a": 6.687, "b": 12.99, "c": 15.247, "beta": 90.2}, "sites": [["Sr", "4e", 0.0084, 0.2223, 0.2434], ["Sr", "4e", 0.2466, 0.1266, 0.9949], ["Sr", "4e", 0.2535, 0.6239, 0.0047], ["Sr", "4e", 0.4894, 0.529, 0.2465], ["Sb", "4e", 0.0289, 0.0296, 0.6635], ["Sb", "4e", 0.0902, 0.546, 0.6548], ["Sb", "4e", 0.2346, 0.116, 0.423], ["Sb", "4e", 0.2642, 0.6326, 0.4274], ["Sb", "4e", 0.4194, 0.7041, 0.659], ["Sb", "4e", 0.4671, 0.2219, 0.6586]], "relaxed_in": "r²SCAN+rVV10", "starting_structure": "a calculated one from the Materials Project"}, "ground_state": {"method": "r²SCAN+rVV10", "program": "dft", "energy_above_hull_meV_per_atom": 0, "magnetic_order": "none"}, "notes_on_the_results": {"notes": ["By Löwdin's projections, Sb1's p orbital along the axis of Vzz holds 1.47 electrons, and the two across it 0.99 each on average; Sb5's p orbital along the axis of Vzz holds 1.46 electrons, and the two across it 0.99 each on average; Sb6's p orbital along the axis of Vzz holds 1.47 electrons, and the two across it 1.01 each on average. These counts move charge from anions to cations, so they compare only between sites with like neighbours, and to about 0.03 electron. In our tests such counts followed large changes of a gradient, but not always those of about 10%.", "Where the asymmetry is near 1, Vzz's sign and axis say little.", "The remaining notes are on the crystal's structure and ground state.", "An estimate puts this formula's other structure higher. It rests on a stored DFT result in the DFT code's r²SCAN, shifted by a fit to the scale of the DFT code's r²SCAN+rVV10. Only the shift depends on a structure that a learned potential relaxed.", "In r²SCAN+rVV10, a gap as narrow as this crystal's is often half the real one, or less."]}, "run_times": {"this_property": ["r²SCAN+rVV10 single point with electric field gradients (40 atoms, 36 k-points): 54 s on 16 vCPUs (AMD EPYC).", "r²SCAN+rVV10 single point (40 atoms, 36 k-points): 77 s on 16 vCPUs (AMD EPYC).", "Together these used 35 vCPU-minutes."]}}